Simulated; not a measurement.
{"formula": "Ce2O2BrCl", "space_group": "P4mm", "property": "magnetic ordering temperature, exchange couplings and magnons", "method": {"name": "r²SCAN+U (U = 1 eV on Ce) fit to collinear orders' energies, with a classical Monte Carlo", "program": "The DFT code and UppASD 6.0.2", "known_error": "Our tests had too few crystals with such spins to give its error."}, "notes": ["These values belong to the calculated collinear order, which may well not be the real one, and another order would have others.", "The couplings are from the energies of collinear orders, with the relaxed crystal held. 16 runs were made, in cells of up to 24 atoms. The k-meshes have 24 to 72 points. The order's distortion, which is averaged out of the structure, is left out of these runs too. It lowers the calculated order, so the model can understate that order's stability and its ordering temperature.", "The Curie–Weiss temperature is much rougher than an ordering temperature, and can have the wrong sign where couplings compete.", "With the same couplings, quantum spins S would have mean-field and Curie–Weiss temperatures (S + 1)/S times as large as these classical ones.", "With a U the couplings and magnons may still be too strong. Classical spins order too low, which can hide that in the temperature.", "An element's sites are numbered as they come in the structure.", "The remaining notes are on the crystal's structure and ground state.", "In our tests on UO₂, CeO₂ and CeF₃, the gap in r²SCAN+U was about 1 to 3 eV too narrow (against the measured gaps in Chen and Kaltsoyannis, J. Phys. Chem. C 126, 11426, 2022; Lukens et al., Chemical Science, 2023; and Itoh et al., Journal of Luminescence, 2009).", "r²SCAN+U can choose the wrong magnetic order, or give one to a crystal that really has none."], "caution": "The crystal's structure or ground state is in some doubt; see the notes after the results.", "structure": {"cell": {"a": 4.086, "c": 7.271}, "sites": [["Ce", "1a", 0, 0, 0], ["Ce", "1b", 0.5, 0.5, 0.3287], ["O", "2c", 0.5, 0, 0.1668], ["Br", "1a", 0, 0, 0.5403], ["Cl", "1b", 0.5, 0.5, 0.8181]], "relaxed_in": "r²SCAN+U (U = 1 eV on Ce)", "starting_structure": "a calculated one from the Open Quantum Materials Database"}, "values": {"curie_temperature_K": null}, "ground_state": {"method": "r²SCAN+U", "program": "dft", "energy_above_hull_meV_per_atom": 5, "magnetic_order": "ferromagnetic", "kind_of_order_is_decided_in_this_method": false}, "notes_on_the_results": {"notes": ["Because of the f moments of Ce, none of the figures below is given as a value.", "They are fitted to E = −Σ J e·e over pairs of unit vectors, so a positive J favours parallel spins. There are 7 couplings, out to 6.9 Å, which take in those of longer bonds. Of the couplings, 5 are too small to tell from none, and taken as none. The fit misses the energies by 0.01 meV per spin, where those energies span 0.81 meV per spin. The spins are Ce1 1.0 and Ce2 1.0 μB, by the orders' net moments. Spin–orbit coupling is left out, and the functional describes the f moments of Ce badly, so what follows may be far from the truth.", "The chief couplings in meV, each with the first atom's number of such neighbours: Ce1–Ce2 +0.18 (4 at 3.75 Å), +0.02 (4 at 5.67 Å).", "All of one atom's couplings add up to: Ce1 +0.80, Ce2 +0.80 meV.", "In the model this order is stable against every small turn, so no spiral, canting or other order lies lower.", "In a classical Monte Carlo (UppASD) it orders at 2.0 K, against 3.1 K in mean field. The Curie–Weiss temperature is +3.1 K for these classical spins.", "Magnons, by UppASD's linear spin-wave theory without anisotropy: their band is 3.2 meV wide, and the stiffness D of ħω = Dq² is 3.4 meV Å². That is an exchange stiffness A of 0.02 pJ/m.", "The remaining notes are on the crystal's structure and ground state.", "The magnetic order is undecided, since the lowest states are too close to rank with confidence.", "The gap depends on the order: in r²SCAN+U and on the same k-points, another state, with opposed spins and no net moment, has a gap that is 0.06 eV wider.", "An order of the f orbitals strains the crystal by up to 0.3% and shifts atoms by up to 0.01 Å, which is averaged out in the structure that is given."]}, "run_times": {"this_property": ["r²SCAN+U single point, 16 runs (spin-polarised): from 24 s (6 atoms, 72 k-points) to 4.6 min (24 atoms, 24 k-points) on 4 vCPUs (Intel Xeon), summing to 30 min.", "UppASD, classical Heisenberg Monte Carlo temperature scan with the model's ground state and spin waves (2 spins and 8 couplings per cell, supercells of some thousands of spins): 18 s on 16 vCPUs (Intel Xeon).", "Together these used 2.1 vCPU-hours."]}}